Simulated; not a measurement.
{"formula": "K2NiAs2", "space_group": "Cmcm", "property": "refractive index and optical absorption", "method": {"name": "r²SCAN+rVV10 by independent particles, moved to HSE06's gap, without excitons, local fields, phonons or spin–orbit coupling", "program": "dft"}, "notes": ["The onsets share the error of HSE06's gap. In our tests on eight compounds of Cr, Fe, Co or Ni without moments, HSE06's gap was always wider than the measured one, by 0.5 to 2.3 eV, about as much as it lay above plain r²SCAN's.", "Coordinates of k are in the reciprocal axes of the conventional cell."], "caution": "Some of these results are doubtful; see the notes after them.", "structure": {"cell": {"a": 6.54, "b": 13.788, "c": 5.689}, "sites": [["K", "4c", 0, 0.2073, 0.25], ["K", "4c", 0, 0.5914, 0.25], ["Ni", "4a", 0, 0, 0], ["As", "8g", 0.185, 0.8978, 0.25]], "relaxed_in": "r²SCAN+rVV10", "starting_structure": "a measured one from the Crystallography Open Database"}, "values": {"refractive_index_at_long_wavelengths": 2.74, "electronic_permittivity": 7.53, "refractive_index_at_589_nm": 4.0, "refractive_index_at_589_nm_by_polarisation": {"along a": 4.64, "along b": 3.3, "along c": 3.97}, "birefringence_at_long_wavelengths": 0.255, "birefringence_at_589_nm": 1.338, "abbe_number": null, "onset_of_direct_absorption_at_1_per_μm_eV": 1.94, "onset_above_band_gap_eV": 0.53, "onset_of_direct_absorption_at_10_per_μm_eV": 2.12, "direct_absorption_at_589_nm_per_μm": 7.1, "efficiency_of_an_ideal_solar_cell_0.5_μm_thick_by_direct_absorption_percent": 18.4}, "ground_state": {"method": "r²SCAN+rVV10", "program": "dft", "energy_above_hull_meV_per_atom": 0, "magnetic_order": "none"}, "notes_on_the_results": {"notes": ["The shift to HSE06's gap, of 1.08 eV, is probably set by d or f levels. It would then be false for the other transitions, and this spectrum far from the real one.", "Every transition is moved up by 1.08 eV, which makes the least direct gap 1.41 eV, as in HSE06. That is also its band gap, to within 0.02 eV.", "The transition across r²SCAN+rVV10's least direct gap, at a point near k = (0.49, 0, 0), is forbidden or nearly so: its Kane energy 2|p|²/m is under 0.01 eV. The first transition at that point whose mean Kane energy is 1 eV or more lies 0.69 eV higher.", "Direct absorption that is under 1 per μm, but can still matter in a thick piece, begins at the least direct gap of 1.41 eV.", "Some polarisation reaches 1 per μm at 1.80 eV, and at 2.06 eV all of them do, a spread of 0.26 eV. By axis, it is first reached at 1.80 eV along a, 1.97 eV along b and 2.06 eV along c.", "Up to 8 eV, the mean ε₂, smoothed, has peaks of 11 at 2.5 eV and 7.6 at 4.1 eV.", "Light of 589 nm lies above the direct gap, so the index there is the real part of a complex one, which we haven't tested and which can change fast with the wavelength. The mean index doesn't rise from 656 nm to 486, where it is 3.37 and 3.32, so it has no Abbe number.", "Sunlight (AM1.5G) offers 32.7 mA/cm² above the band gap of 1.40 eV, of which a film 500 nm thick on a mirror, with no reflection at its front, absorbs 18.3. With only the radiative loss of a perfect absorber with that gap, a film's efficiency would be 18.4%. That is as uncertain as the absorption near the edge.", "The shift exceeds the gap that it corrects, so the strength of the absorption near the edge is uncertain.", "The remaining notes are on the crystal's structure and ground state.", "In r²SCAN+rVV10, a gap as narrow as this crystal's is often half the real one, or less."], "on_the_method": {"known_error": "In our test on pyrite, in which so large a shift was set by d levels, this method put the edge of absorption over 1 eV too high."}}, "run_times": {"this_property": ["HSE06 single point with band energies (10 atoms, 75 k-points, bands at 6 k-points): 42 s on 16 vCPUs (AMD EPYC).", "r²SCAN+rVV10 single point with independent-particle optics, 2 runs (10 atoms, 128 k-points): 28 s (1 k-point for the optics, 24 empty bands) and 8.2 min (57 empty bands) on 4 vCPUs (AMD EPYC).", "Together these used 46 vCPU-minutes."]}}